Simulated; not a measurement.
{"formula": "Y5Pd2Te2", "space_group": "Cmce", "property": "optical response and colour of a metal", "method": {"name": "r²SCAN+rVV10", "program": "dft", "known_error": "In our tests on 21 metals, its reflectance near 633 nm missed the measured one by 4 percentage points in the median, but by 19 to 28 in copper, TiN and AuAl₂, and in an earlier test by 38 in VN."}, "notes": ["The spectrum is that of independent particles, without local fields or spin–orbit coupling. The free electrons' damping isn't calculated, but taken as 0.1 eV. The transitions between bands are smeared by 0.1 eV, and their lifetimes, which would smooth peaks and dips, are left out.", "A reflectance is a flat surface's at normal incidence, and the colour is that of its mirror reflection in daylight. They and ε are means over polarisations. The film is free-standing and has that mean ε, and the sunlight is AM1.5G. The sphere is far smaller than the wavelength, and a value for a range is a mean over photon energy. The dip is the lowest clear local minimum from 390 to 750 nm, and its place is only rough.", "The lowest plasmon is taken as the first energy at which ε₁ rises through zero with an ε₂ under 2, or under 5 if that zero is sharp. The strongest peak of energy loss can lie far higher. Over 8 eV ε₁ often grazes zero, so the plasmon can be many eV wide, and another zero could have counted. Its energy hasn't been tested against measurement."], "caution": "The crystal's structure or ground state is in some doubt; see the notes after the results.", "values": {"unscreened_plasma_energy_of_free_electrons_eV": 1.99, "least_unscreened_plasma_energy_over_polarisations_eV": 1.51, "polarisation_of_plasmon_and_onset": "along c", "lowest_plasmon_eV": 14.27, "interband_onset_eV": null, "reflectance_percent": {"450 nm": 32, "550 nm": 30, "633 nm": 46, "650 nm": 47}, "permittivity_at_633_nm": {"ε1": -1.5, "ε2": 11}, "dip_in_reflectance": {"wavelength_nm": 520, "reflectance_percent": 26}, "interband_ε2": {"0.5 eV": 38, "0.75 eV": 32, "1 eV": 33, "1.25 eV": 20, "1.5 eV": 15, "2 eV": 9.6, "3 eV": 8.4, "5 eV": 8.2}, "plasmonic_quality_−ε1/ε2_at_633_nm": 0.14, "colour_CIELAB": {"L*": 65, "a*": 15, "b*": 3, "C*": 16}, "sunlight_absorbed_by_an_opaque_piece_percent": 53, "daylight_through_a_10_nm_film_percent": 52, "width_of_hyperbolic_range_eV": 0.0, "absorption_of_a_small_sphere_in_water_um2_per_um3": {"400 to 700 nm": 19, "700 to 1350 nm": 8.0}, "mean_interband_ε2_from_800_to_2500_nm": 27}, "structure": {"cell": {"a": 15.567, "b": 7.802, "c": 7.744}, "sites": [["Y", "4a", 0, 0, 0], ["Y", "16g", 0.1228, 0.1603, 0.3415], ["Pd", "8f", 0, 0.1363, 0.6349], ["Te", "8d", 0.2068, 0, 0]], "relaxed_in": "r²SCAN+rVV10", "starting_structure": "a calculated one from the Alexandria database"}, "ground_state": {"method": "r²SCAN+rVV10", "program": "dft", "energy_above_hull_meV_per_atom": 21, "magnetic_order": "none", "kind_of_order_is_decided_in_this_method": false}, "notes_on_the_results": {"notes": ["The free electrons' plasma energy is 1.99 eV (1.5 along a, 2.1 along b and 2.3 along c). The plasmon is given for light polarised along c, where the crystal conducts best. That polarisation's ε₁ first rises through zero at 0.73 eV, but with an ε₂ of 34 that is too damped to count as a plasmon. The lowest zero that is sharp, or has little loss, is the plasmon at 14.27 eV.", "Up to 8 eV, the mean ε₂ of the transitions between bands has a local peak of 10 at 4.3 eV. For light polarised along c, the ε₂ of the transitions between bands is already over 1 at 0.3 eV, the lowest energy that is looked at, so no onset is given. A clear window, in which it stays under 1 just above the plasmon, is looked for only where the plasmon lies under 5 eV.", "Between 0.5 and 5 eV, a small sphere of it in water absorbs with its most prominent peak at 2.16 eV, where its cross-section for each volume is 26 μm² per μm³ and ε is −0.74 + 7.1i for the polarisation that absorbs most. By 5 eV that cross-section has risen further, to 55. The sphere's plasmon needs ε₁ near −3.5 and a small ε₂.", "From 4.39 eV to 5.85 eV, ε₁ is negative for one polarisation and positive for another, and that is the widest of several such stretches. But to count as hyperbolic it has to be larger in size than ε₂ in both, and no such range is 0.05 eV wide. Within that stretch it comes nearest at 5.36 eV, where ε is 1.1 + 7.7i along a, −0.35 + 7.1i along b and −1.1 + 6.9i along c.", "The remaining notes are on the crystal's structure and ground state.", "The magnetic order is undecided, since the lowest states are too close to rank with confidence."]}, "run_times": {"this_property": ["r²SCAN+rVV10 single point with independent-particle optics (18 atoms, 128 k-points, 64-point k-mesh for the optics, 323 bands, k·p interpolation between the k-points): 77 s on 16 vCPUs (AMD EPYC)."]}}